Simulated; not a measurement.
{"formula": "C17H15NO", "space_group": "P-1", "property": "band gap", "method": {"name": "HSE06, without phonons or spin–orbit coupling, but for the values that name the coupling", "program": "dft", "known_error": ""}, "notes": ["HSE06's band edges were sought on its k-mesh, at points where the ground state's bands lie at or near their edges, and where its own levels pointed to a narrower gap. So a place that symmetry doesn't fix is usually taken from those bands, and is only rough.", "Coordinates of k are in the reciprocal axes of the conventional cell."], "structure": {"cell": {"a": 7.135, "b": 7.53, "c": 11.716, "alpha": 86.14, "beta": 76.63, "gamma": 84.79}, "sites": [["C", "2i", 0.0254, 0.4234, 0.3445], ["C", "2i", 0.0217, 0.9002, 0.7482], ["C", "2i", 0.0477, 0.6791, 0.06], ["C", "2i", 0.0576, 0.0685, 0.7953], ["C", "2i", 0.0682, 0.8497, 0.1153], ["C", "2i", 0.1543, 0.1316, 0.277], ["C", "2i", 0.1519, 0.6079, 0.6778], ["C", "2i", 0.1779, 0.2928, 0.3215], ["C", "2i", 0.1743, 0.767, 0.7243], ["C", "2i", 0.2414, 0.1454, 0.737], ["C", "2i", 0.2545, 0.6164, -0.0003], ["C", "2i", 0.2998, 0.1455, 0.614], ["C", "2i", 0.3634, 0.7809, 0.9906], ["C", "2i", 0.3615, 0.2186, 0.7976], ["C", "2i", 0.4151, 0.7066, 0.3844], ["C", "2i", 0.4699, 0.7067, 0.2626], ["C", "2i", 0.469, 0.2179, 0.5544], ["H", "2i", 0.0245, 0.4175, 0.8751], ["H", "2i", 0.042, 0.549, 0.3798], ["H", "2i", 0.0387, 0.2913, 1.006], ["H", "2i", 0.2105, 0.0882, 0.5648], ["H", "2i", 0.2735, 0.0297, 0.263], ["H", "2i", 0.2723, 0.508, 0.6589], ["H", "2i", 0.2701, 0.565, 0.913], ["H", "2i", 0.3164, 0.3159, 0.3386], ["H", "2i", 0.3047, 0.0221, 0.0707], ["H", "2i", 0.3124, 0.7905, 0.7423], ["H", "2i", 0.2834, 0.6499, 0.4321], ["H", "2i", 0.3186, 0.5122, 0.0522], ["H", "2i", 0.325, 0.2152, 0.8926], ["H", "2i", 0.3797, 0.6488, 0.2144], ["H", "2i", 0.512, 0.215, 0.4596], ["O", "2i", 0.4696, 0.2023, 0.0641], ["N", "2i", 0.2476, 0.9072, 0.0572]], "relaxed_in": "r²SCAN+rVV10", "starting_structure": "a measured one from the Crystallography Open Database"}, "values": {"band_gap_eV": 3.79, "gap_type": "indirect", "valence_top_at": "near k = (−0.31, 0.12, 0.28)", "conduction_bottom_at": "zone-boundary point k = (0, 0.5, 0)", "least_direct_gap_eV": 3.84, "least_direct_gap_at": "zone-boundary point k = (0, 0.5, 0)", "band_gap_with_spin_orbit_eV": 3.79}, "ground_state": {"method": "r²SCAN+rVV10", "program": "dft", "energy_above_hull_meV_per_atom": 156, "band_gap_eV": 3.07, "magnetic_order": "none"}, "notes_on_the_results": {"notes": ["Spin–orbit coupling doesn't change the gap in r²SCAN on this structure, and so is taken not to change HSE06's.", "The remaining notes are on the crystal's structure and ground state.", "Its volume ends 8% smaller than in the measured structure from which it began. The calculation leaves out thermal and zero-point expansion."]}, "run_times": {"this_property": ["HSE06 single point with band energies (68 atoms, 12 k-points, bands at 7 k-points): 43 s on 32 vCPUs (Intel Xeon).", "r²SCAN single point, 2 runs (68 atoms): 10 s (18 k-points) and 35 s (80 k-points) on 16 vCPUs (Intel Xeon).", "r²SCAN single point with band energies, 3 runs (68 atoms, 18 k-points): from 10 s (bands at 45 k-points) to 58 s (bands at 95 k-points) on 16 vCPUs, summing to 1.7 min.", "r²SCAN+SOC single point with band energies (68 atoms, 18 k-points, with a search for the band edges over many further k-points): 17 s on 16 vCPUs (AMD EPYC).", "Together these used 67 vCPU-minutes.", "Of these, the runs added for a study of the band edges with spin–orbit coupling (methods run: r²SCAN, r²SCAN+SOC) used 44 vCPU-minutes.", "A calculation may also rest on runs that weren't added for it."]}}